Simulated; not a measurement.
{"formula": "PtAl2Br4Cl4", "space_group": "C2/m", "property": "effective masses", "method": {"name": "r²SCAN+rVV10 without spin–orbit coupling or phonons, as the bare bands' conductivity masses, averaged over each edge's carriers at 300 K", "program": "The DFT code and BoltzTraP2 26.3.1"}, "notes": ["A carrier's mass is the harmonic mean over directions.", "The distance to the next band is the least at one k-point, among the states within 0.1 eV of the edge.", "Spin–orbit coupling on its heavy atoms can change the masses markedly.", "Values are capped at 50 mₑ. A heavier mass is only rough, and the interpolation's noise can make it far too light.", "Coordinates of k are in the reciprocal axes of the conventional cell.", "The remaining notes are on the crystal's structure and ground state.", "In a crystal of molecules, the gap in r²SCAN+rVV10 was typically 35 to 45% narrower than by G₀W₀ in our tests.", "With spin–orbit coupling a gap in r²SCAN+rVV10 is usually too narrow, so it needn't be nearer the real one than the gap without."], "structure": {"cell": {"a": 12.171, "b": 7.357, "c": 7.081, "beta": 94.17}, "sites": [["Pt", "2a", 0, 0, 0], ["Al", "4i", 0.214, 0, 0.3329], ["Br", "8j", 0.1201, 0.2328, 0.151], ["Cl", "4i", 0.1655, 0, 0.6125], ["Cl", "4i", 0.384, 0, 0.3086]], "relaxed_in": "r²SCAN+rVV10", "starting_structure": "a calculated one from the Open Quantum Materials Database"}, "values": {"electron_mass_mₑ": 4.0, "electron_masses_by_direction_mₑ": {"along b": 1.4, "at 9° from [101]": 31, "at 21° from [10−1]": "over 50"}, "electron_density_of_states_mass_mₑ": 10, "effective_density_of_conduction_states_at_300_K_per_cm3": 8.2e+20, "conduction_bottom_at": "zone-boundary point k = (0.5, 0.5, 0)", "distance_to_the_next_conduction_band_eV": 2.76, "hole_mass_mₑ": 6.2, "hole_masses_by_direction_mₑ": {"along a": 2.8, "along b": 8.9, "normal to the ab plane": "over 50"}, "hole_density_of_states_mass_mₑ": 11, "effective_density_of_valence_states_at_300_K_per_cm3": 9.7e+20, "valence_top_at": "zone-boundary point k = (1, 0, 0)", "distance_to_the_next_valence_band_eV": 0.01}, "ground_state": {"method": "r²SCAN+rVV10", "program": "dft", "energy_above_hull_meV_per_atom": 61, "magnetic_order": "none"}, "notes_on_the_results": {"notes": ["Electrons, whose edge lies at the zone-boundary point k = (0.5, 0.5, 0): 1.39 mₑ along b, 30.6 at 9° from [101] and 140 at 21° from [10−1], with a harmonic mean of 3.96. Their density-of-states mass, with all bands and valleys, is 10.2 mₑ. At the edge's own wavevector, the next band lies 3.28 eV higher. Among the states within 0.1 eV of the edge, that vertical distance falls to about 2.76 eV.", "Holes, whose edge lies at the zone-boundary point k = (1, 0, 0): 2.80 mₑ along a, 8.90 along b and 63 normal to the ab plane, with a harmonic mean of 6.18. Their density-of-states mass, with all bands and valleys, is 11.4 mₑ. At the edge's own wavevector, the next band lies 0.09 eV lower. Among the states within 0.1 eV of the edge, that vertical distance falls to about 0.01 eV."], "on_the_method": {"known_error": "We have no test on crystals of molecules or on bands as narrow as its electrons' and holes', whose masses depend strongly on the functional, and whose real carriers often hop as small polarons."}}, "run_times": {"this_property": ["r²SCAN+rVV10 single point with band energies, 5 runs (11 atoms, 30 k-points): from 10 s (bands at 53 k-points) to 22 s (bands at 320 k-points) on 16 vCPUs (Intel Xeon), summing to 78 s.", "r²SCAN+rVV10 single point with band energies (11 atoms, 30 k-points, bands at 1 k-point): 10 s on 4 vCPUs (Intel Xeon).", "BoltzTraP2, band interpolation and Boltzmann transport (11 atoms, 4 bands, 563 irreducible k-points): 6 s on 4 vCPUs (AMD EPYC).", "Together these used 22 vCPU-minutes."]}}